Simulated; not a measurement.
{"formula": "Ti4CoSb2", "space_group": "I4/mcm", "property": "magnetic moments under pressure", "method": {"name": "r²SCAN, from cells of slightly less and more volume with the shape and atoms relaxed, at 0 K", "program": "dft", "known_error": "In our tests of r²SCAN on three strongly magnetic metals, the net moment's fall with pressure was within 12% of the measured one in two of them, but three times too small in YFe₂, and in 29 crystals whose d ln m/d ln V was 1 or more, another meta-GGA found no magnetic order in half, and typically differed by a factor of two in the rest."}, "notes": ["The values leave out spin–orbit coupling.", "The remaining notes are on the crystal's structure and ground state.", "r²SCAN puts the magnetic metals Cr, Fe and Co too low in energy beside many of their compounds, so one that has been made can seem unstable, most of all where that element is among its competing phases."], "caution": "The crystal's structure or ground state is in some doubt; see the notes after the results.", "values": {"log_moment_slope_with_log_volume": 4.56, "hydrostatic_bulk_modulus_GPa": 93.7}, "structure": {"cell": {"a": 10.335, "c": 4.833}, "sites": [["Ti", "16k", 0.08, 0.199, 0], ["Co", "4a", 0, 0, 0.25], ["Sb", "8h", 0.145, 0.645, 0]], "relaxed_in": "r²SCAN", "starting_structure": "a calculated one, made by putting other elements into a structure from the Materials Project or the Crystallography Open Database and relaxing it with the learned potential PET-OMat"}, "ground_state": {"method": "r²SCAN", "program": "dft", "energy_above_hull_meV_per_atom": 49, "magnetic_order": "antiferromagnetic", "kind_of_order_is_decided_in_this_method": false}, "notes_on_the_results": {"notes": ["With 2% less and more volume (steps of 0.02 in ln V), and the shape and atoms relaxed, in the same magnetic order, the pressure changes by +1.95 and −1.79 GPa, which is a bulk modulus of 93.7 GPa. Each 1% of volume changes a by 0.38% and c by 0.25%.", "The integral of the spin density's size, which is 0.30 μB per atom, changes by −9.57% when squeezed and by +8.67% when stretched, so d ln m/d ln V is 4.56.", "The remaining notes are on the crystal's structure and ground state.", "The magnetic order is undecided, since the lowest states are too close to rank with confidence. Only some starts reach its moments, and DFT often gives such a metal moments that the real one lacks, so this one's may not be real."]}, "run_times": {"this_property": ["r²SCAN relaxation in a fixed cell, 5 runs (28 atoms, 180 k-points, spin-polarised): from 55 s (1 step) to 3.0 min (4 steps) on 16 vCPUs (Intel Xeon), summing to 9.9 min."]}}